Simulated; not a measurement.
{"formula": "BiMnInO6", "space_group": "P-31c", "property": "refractive index and optical absorption", "method": {"name": "r²SCAN+U by independent particles, moved to HSE06's gap, without excitons, local fields, phonons or spin–orbit coupling", "program": "dft", "known_error": "We have no test on magnets, and in our tests on 54 other crystals with direct gaps over 1.2 eV, it missed the refractive index measured below the gap by 3% on average."}, "notes": ["In a magnet one shift for all transitions is crude, and those within an ion's own shell, which colour many such crystals, are missing. If p, d or f levels of Bi form a band edge, spin–orbit coupling mixes them, which can brighten a weak or forbidden transition, though not one that parity forbids, and can shrink the spread between polarisations.", "The onsets share the error of HSE06's gap. In our tests on 44 magnetic insulators of 3d metals, HSE06 missed the measured gap, mostly an edge of absorption, by 0.7 eV on average, and was usually too wide.", "The remaining notes are on the crystal's structure and ground state.", "In our tests on oxides, the gap in r²SCAN with a U missed measured ones by 0.5 eV on average, and was about as often too wide as too narrow.", "r²SCAN+U can choose the wrong magnetic order, or give one to a crystal that really has none."], "caution": "Some of these results are doubtful; see the notes after them.", "structure": {"cell": {"a": 5.2, "c": 9.119}, "sites": [["Bi", "2c", "1/3", "2/3", 0.25], ["Mn", "2d", "2/3", "1/3", 0.25], ["In", "2b", 0, 0, 0], ["O", "12i", 0.0286, 0.3667, 0.6323]], "relaxed_in": "r²SCAN+U (U = 1.7 eV on Mn)", "starting_structure": "a calculated one from the Alexandria database"}, "values": {"refractive_index_at_long_wavelengths": 2.34, "electronic_permittivity": 5.49, "refractive_index_at_589_nm": 2.48, "refractive_index_at_589_nm_by_polarisation": {"across c": 2.55, "along c": 2.34}, "birefringence_at_long_wavelengths": 0.19, "birefringence_at_589_nm": 0.215, "abbe_number": 12, "onset_of_direct_absorption_at_1_per_μm_eV": 2.97, "onset_above_band_gap_eV": 0.23, "onset_of_direct_absorption_at_10_per_μm_eV": 3.4, "direct_absorption_at_589_nm_per_μm": 0, "efficiency_of_an_ideal_solar_cell_0.5_μm_thick_by_direct_absorption_percent": 4.7}, "ground_state": {"method": "r²SCAN+U", "program": "dft", "energy_above_hull_meV_per_atom": 58, "magnetic_order": "antiferromagnetic"}, "notes_on_the_results": {"notes": ["Every transition is moved up by 1.02 eV, which makes the least direct gap 2.75 eV, as in HSE06. That is also its band gap, to within 0.02 eV.", "The transition across r²SCAN+U's least direct gap is forbidden or nearly so: its Kane energy 2|p|²/m is under 0.01 eV. The first transition at that point whose mean Kane energy is 1 eV or more lies 0.49 eV higher.", "Some polarisation reaches 1 per μm at 2.88 eV, and at 3.20 eV all of them do, a spread of 0.33 eV. By axis, it is first reached at 3.20 eV across c and 2.88 eV along c.", "Up to 10 eV, the mean ε₂, smoothed, has peaks of 7.6 at 4.8 eV and 6.6 at 5.8 eV.", "Sunlight (AM1.5G) offers 3.6 mA/cm² above the band gap of 2.74 eV, of which a film 500 nm thick on a mirror, with no reflection at its front, absorbs 2.1. With only the radiative loss of a perfect absorber with that gap, a film's efficiency would be 4.7%.", "The order of its spins splits polarisations that the given structure makes alike, so the spread of the onsets is unsure, and the birefringence may owe something to that order."]}, "run_times": {"this_property": ["HSE06 single point with band energies (36 atoms, 16 k-points, bands at 5 k-points, spin-polarised): 87 s on 16 vCPUs (AMD EPYC).", "r²SCAN+U single point with independent-particle optics, 2 runs (36 atoms, 96 k-points, spin-polarised): 56 s (1 k-point for the optics, 69 empty bands) and 2.9 h (117 empty bands) on 16 vCPUs.", "Together these used 46 vCPU-hours."]}}